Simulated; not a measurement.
{"formula": "Li(NH3)I", "space_group": "Cmc2_1", "property": "Seebeck coefficient against doping and temperature", "of": {"carriers": "holes"}, "method": {"name": "Boltzmann equation at a constant relaxation time, on r²SCAN's bands with spin–orbit coupling and without rVV10", "program": "The DFT code and BoltzTraP2 26.3.1", "known_error": "In our only tests with gaps over 1 eV in r²SCAN, on three oxides and TiCoSb, whose gaps reach 2.2 eV, it fell short of all 14 measured coefficients, typically by a third."}, "notes": ["BoltzTraP2 interpolated the bands from 179 k-points that symmetry leaves distinct, and misses further points near the edges by about 1 meV.", "Each mass is that of one parabolic band with as many holes and the same conductivity or Seebeck coefficient.", "The values without an axis are for grains of all orientations side by side.", "While one sign of carrier conducts, the coefficient depends on how the relaxation time changes with energy, and not on its length. The second set of values has scattering in proportion to the density of states, which in doped crystals missed measurements by more, nearly always falling short, and sometimes had the wrong sign.", "Doping only moves the Fermi level in the static crystal's bands, which is crude at 10²¹ per cm³. Phonon drag and polarons are left out, and whether the crystal can be so doped or so heated isn't calculated.", "The remaining notes are on the crystal's structure and ground state.", "The gap in r²SCAN+rVV10 is typically 20 to 30% too narrow, by our tests.", "With spin–orbit coupling a gap in r²SCAN+rVV10 is usually too narrow, so it needn't be nearer the real one than the gap without."], "caution": "Some of these results are doubtful; see the notes after them.", "structure": {"cell": {"a": 4.523, "b": 14.207, "c": 5.894}, "sites": [["Li", "4a", 0, 0.1739, 0], ["N", "4a", 0, 0.0726, 0.235], ["H", "4a", 0, 0.1023, 0.3921], ["H", "8b", 0.179, 0.0292, 0.2305], ["I", "4a", 0, 0.3468, 0.2243]], "relaxed_in": "r²SCAN+rVV10", "starting_structure": "a calculated one from the Materials Project"}, "values": {"net_doping_per_cm3": [1e+18, 1e+19, 1e+20, 1e+21], "seebeck_coefficient_microvolt_per_K": {"300 K": [616, 418, 232, 91], "600 K": [723, 525, 329, 151], "900 K": [773, 575, 377, 187]}, "seebeck_coefficient_with_scattering_by_density_of_states_microvolt_per_K": {"300 K": [528, 331, 150, 42], "600 K": [644, 447, 253, 91], "900 K": [707, 509, 313, 131]}, "seebeck_coefficient_by_axis_microvolt_per_K": {"a": {"300 K": [612, 414, 226, 81], "600 K": [715, 517, 322, 146], "900 K": [771, 573, 376, 188]}, "b": {"300 K": [636, 440, 263, 139], "600 K": [771, 573, 377, 188], "900 K": [802, 604, 406, 206]}, "c": {"300 K": [622, 425, 241, 99], "600 K": [726, 528, 332, 146], "900 K": [764, 566, 368, 172]}}, "conductivity_over_relaxation_time_1e18_per_ohm_m_s": {"300 K": [0.013, 0.13, 1.3, 9.3], "600 K": [0.0097, 0.097, 0.94, 8.1], "900 K": [0.0076, 0.076, 0.75, 6.7]}, "conductivity_over_relaxation_time_by_axis_1e18_per_ohm_m_s": {"a": {"300 K": [0.029, 0.29, 2.7, 19], "600 K": [0.02, 0.2, 1.9, 16], "900 K": [0.015, 0.15, 1.5, 13]}, "b": {"300 K": [0.0027, 0.026, 0.25, 2.7], "600 K": [0.0027, 0.027, 0.27, 2.8], "900 K": [0.0025, 0.025, 0.25, 2.5]}, "c": {"300 K": [0.0082, 0.082, 0.77, 6.4], "600 K": [0.0063, 0.063, 0.62, 5.4], "900 K": [0.0049, 0.049, 0.48, 4.3]}}, "fermi_level_below_the_valence_band_top_eV": {"300 K": [-0.12, -0.06, 0.01, 0.11], "600 K": [-0.31, -0.19, -0.07, 0.08], "900 K": [-0.52, -0.34, -0.16, 0.03]}, "conductivity_mass_in_electron_masses": {"300 K": [2.1, 2.1, 2.3, 3.0], "600 K": [2.9, 2.9, 3.0, 3.5], "900 K": [3.7, 3.7, 3.8, 4.2]}, "seebeck_mass_in_electron_masses": {"300 K": [2.6, 2.6, 2.7, 3.2], "600 K": [3.0, 3.0, 3.0, 3.1], "900 K": [2.9, 2.9, 2.9, 2.8]}, "highest_power_factor_over_relaxation_time_1e10_W_per_m_K2_s": {"300 K": 8.3, "600 K": 18, "900 K": 23}, "doping_at_that_power_factor_per_cm3": {"300 K": 4e+20, "600 K": 8e+20, "900 K": 1e+21}, "seebeck_coefficient_at_that_power_factor_microvolt_per_K": {"300 K": 132, "600 K": 164, "900 K": 187}, "gap_of_these_bands_eV": 4.49}, "ground_state": {"method": "r²SCAN+rVV10", "program": "dft", "energy_above_hull_meV_per_atom": 0, "magnetic_order": "none"}, "notes_on_the_results": {"notes": ["The bands have a gap of 4.49 eV, against a gap of 4.78 eV without spin–orbit coupling.", "Within 0.3 eV of their top, the valence bands have maxima at Γ (one valley), at Γ (one valley, 0.08 eV lower) and at the zone-boundary point k = (0, 1, 0.5) (one valley, 0.19 eV lower). Here k is in the reciprocal axes of the conventional cell. Valleys with a barrier of under 15 meV between them count as one.", "The highest power factor is sought among the dopings of 10¹⁷ to 10²¹ per cm³ that give the coefficient the carriers' own sign, and leave the Fermi level within 0.5 eV of the gap. At 900 K it is still rising at one of those limits.", "The remaining notes are on the crystal's structure and ground state.", "The crystal's relaxation began in space group P2_1 with 12 atoms in the primitive cell, and ended within 0.03 Å of the higher symmetry of space group Cmc2_1."]}, "run_times": {"this_property": ["r²SCAN single point, 2 runs (12 atoms): 11 s (54 k-points) and 39 s (200 k-points) on 4 vCPUs.", "r²SCAN single point with band energies (12 atoms, 54 k-points, bands at 120 k-points): 8 s on 16 vCPUs (AMD EPYC).", "r²SCAN single point with band energies (12 atoms, 54 k-points, bands at 5 k-points): 22 s on 4 vCPUs (Intel Xeon).", "r²SCAN+SOC single point with band energies, 3 runs (12 atoms, 54 k-points): from 20 s (bands at 46 k-points) to 30 s (bands at 94 k-points) on 16 vCPUs (Intel Xeon), summing to 73 s.", "BoltzTraP2, band interpolation and Boltzmann transport (12 atoms, 14 bands, 179 irreducible k-points): 6 s on 4 vCPUs (AMD EPYC).", "BoltzTraP2, band interpolation and search for valleys (12 atoms, 14 bands, 179 irreducible k-points): 3 s on 4 vCPUs (AMD EPYC).", "Together these used 27 vCPU-minutes."]}}